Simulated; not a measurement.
{"step": "CH3CH* → CH3C* + H*", "face": "W(110)", "about": "Part of a network of reactions for the thermal atomic layer deposition of W on itself. The slab was cut from the crystal at rev-vdW-DF2's lattice (a = 3.172 Å), and is 6.7 Å thick, with its lowest 50% of atoms held. In rev-vdW-DF2's tests of this slab with Cl, CO and an adatom, a finer k-mesh than the energies' moved an energy of adsorption by up to 0.04 eV (2.1%), a wider cell (where the site was the same) by 0.010 eV (0.5%), and more held layers by 0.02 eV (0.8%), where the percentages are of those energies' mean size.", "method": "Plane-wave PAW DFT in our DFT code. rev-vdW-DF2 made the structures and vibrations, from starts that learned potentials proposed, and r²SCAN+rVV10, optB88-vdW and RPBE are single points on those structures. optB88-vdW is close kin to rev-vdW-DF2, so their agreement shows little, and RPBE has no dispersion, so it binds large fragments too weakly. A star marks what is adsorbed. Each fragment is alone in its cell on a clean face, where a film that grows is crowded and rough. Energies are electronic, with no zero-point energy unless they say so. The slab is W64, with its lowest 32 atoms held, in a cell of 1.14 nm² by 22.5 Å, with a dipole correction. Its k-mesh is 3×3 for structures and 3×3 for energies, which are extrapolated from a Gaussian smearing of 0.2 eV. Each energy had a search for lower electronic states. rev-vdW-DF2's also tested for a magnet, and the other methods have spin only where it found one. Wavenumbers are with the slab held still, so by the reduced mass the stretch of a bond to one of its atoms is too low, by up to about half where that atom is much the lighter. Reactants and products are each at their lowest found, and apart, from runs that aren't among those timed here. Atoms count as bonded within 1.22 times the sum of their covalent radii plus 0.1 Å, and hollows of different stacking aren't told apart.", "search": "The learned potential PET-MAD began 18 scans and 40 guesses with the bonds half made, and refined the lowest, which it also tried at 24 other places. Another learned potential climbed from 32 copies of the lowest tops. DFT tried 3 of the lowest paths, and a lower one may exist. Moves between sites and conformers are taken to be faster than the step. One calculator jumped between all these structures, which is the likely cause of any warning on its trajectory's energy.", "known_errors": ["Against 15 barriers of small molecules on Ru, Rh, Ir and NiAl, derived from measurements (three are those of functionals that match molecular beams, one of them RPBE), the mean absolute error was 0.41 eV (46% of the mean size) in rev-vdW-DF2, 0.50 (55%) in r²SCAN+rVV10, 0.35 (39%) in optB88-vdW and 0.16 (18%) in RPBE. On average rev-vdW-DF2 put the 7 from the gas 0.56 eV (77%) too low, the 5 splittings on the surface 0.29 eV (31%) too low and the 3 recombinations 0.28 eV (22%) too high. In rev-vdW-DF2, 29 differences between them of over 0.2 eV (0.87 on average) were 58% off, and 86% had the right sign. So rev-vdW-DF2 missed our pass mark (0.2 eV and 25%, with differences under 50% off and 85% right in sign). RPBE met it. Trends between faces are barely tested. No measured case had a halogen, a precursor or a large ligand, or was on Mo or a silicide.", "A random 162 steps were searched again on PET-MAD alone, about three times as hard and from another seed. In rev-vdW-DF2 its top was over 0.1 eV lower (about 14% of a typical barrier) in 24, and that much higher in 11. Only 10 of the lower ones were converged saddles that lead to the products, and those were at most 0.5 eV lower.", "As a test of the program alone, VASP made r²SCAN+rVV10 single points on the same structures for 1099 steps of smaller fragments without spin. Its barriers differed from our DFT code's by a mean 0.004 eV (0.6% of their mean size), and by at most 0.03."], "outcome": "The top is a saddle that was converged on DFT's forces, with a negative curvature along its mode. DFT relaxations from its two sides gave the structures before and after it. Those could stop at 0.05 eV/Å, so either may be a shelf and no true minimum.", "top_above_the_reactants_eV": {"rev-vdW-DF2": 0.13, "r²SCAN+rVV10": 0.09, "optB88-vdW": 0.12, "RPBE": 0.0, "range": "0.13 eV, of values near zero (0.04 eV without RPBE)"}, "reaction_energy_eV": {"rev-vdW-DF2": -0.93, "r²SCAN+rVV10": -1.07, "optB88-vdW": -0.95, "RPBE": -1.07, "range": "0.14 eV, 14% of their mean size (0.14 eV without RPBE)", "signs": "agree"}, "rates": {"about": "By transition-state theory, at kT/h over the highest in free energy of the top and the two sides, with no tunnelling, diffusion or count of equivalent paths. Where two fragments meet, a constant is per site, and is to be multiplied by both coverages. The adsorbate's atoms vibrate harmonically on a rigid slab, with imaginary modes and those under 50 cm⁻¹ raised to that, which understates the entropy of what is loosely bound.", "°C": [200, 300, 400], "forward": "In every method its free energy only falls, so it's at the theory's ceiling of kT/h, about 1e13 per s.", "backward": {"rev-vdW-DF2_zero_point_change_to_the_top_eV": -0.02, "rev-vdW-DF2_prefactor_over_the_top_at_300_°C_per_s": "6.5e+12", "log10_rate_constant_per_s": {"rev-vdW-DF2": [1.4, 3.3, 4.6], "r²SCAN+rVV10": [0.0, 2.1, 3.6], "optB88-vdW": [1.1, 3.1, 4.4], "RPBE": [-0.1, 2.1, 3.6], "range": [1.5, 1.2, 1.0], "range_without_RPBE": [1.4, 1.2, 1.0]}}}, "in_rev-vdW-DF2": {"apart": {"CH3CH*": "C to 3 W; H to 1 W (×2); C to 1 W", "CH3C*": "C to 4 W", "H*": "H to 3 W"}, "along_the_path": {"before": {"eV_against_the_top_on_the_structures_mesh": -0.06, "parting_C1–H2_Å": 1.19, "bonded": "C to 3 W; H to 1 W"}, "top": {"eV_against_the_top_on_the_structures_mesh": 0.0, "parting_C1–H2_Å": 1.41, "bonded": "C to 3 W; H to 2 W"}, "after": {"eV_against_the_top_on_the_structures_mesh": -0.86, "parting_C1–H2_Å": 2.54, "bonded": "C to 3 W; H to 3 W"}}, "at_the_top": {"bonds_to_the_slab_Å": {"C1–W(s)": [2.12, 2.19, 2.5], "H2–W(s)": [1.9, 2.09]}, "own_bonds_Å": {"C1–C3": 1.52, "C3–H4": 1.1, "C3–H5": 1.1, "C3–H6": 1.1}, "bader_charge_e": -0.91, "bader_charges_e": {"C1": -0.83, "H2": -0.17, "C3": 0.03, "H4": 0.02, "H5": 0.02, "H6": 0.01}, "work_function_eV": {"clean": 5.02, "with_it": 4.71}, "d_band_centre_of_the_bonded_atoms_when_clean_eV": 0.0, "largest_move_of_a_slab_atom_Å": 0.07, "wavenumbers_cm-1": "577i 69 103 159 264 388 479 872 976 999 1045 1345 1412 1422 1458 2919 2984 2986", "structure_Å": "C1 0.00 0.00 1.41; H2 0.35 -1.37 1.45; C3 -0.10 0.23 2.92; H4 -0.65 1.16 3.11; H5 0.90 0.33 3.37; H6 -0.63 -0.59 3.42; W(s) -0.90 -1.42 0.02; W(s) -1.74 1.17 0.06; W(s) 1.02 1.23 0.02; W(s) 1.91 -1.39 0.06"}}, "run_times": ["a search for a fragment's poses with the learned potential PET-MAD (70 atoms): 210 s on 16 vCPUs (Intel Xeon).", "a search for a step's saddles with the learned potential PET-MAD (70 atoms): 410 s on 16 vCPUs (AMD EPYC).", "rev-vdW-DF2 search for a saddle and its ends in our DFT code, with the learned potential PET-MAD choosing the steps (70 atoms): 1,051 s on 16 vCPUs (AMD EPYC).", "rev-vdW-DF2 relaxation of a slab in our DFT code (64 atoms): 78 s on 16 vCPUs (Intel Xeon).", "rev-vdW-DF2 single point on a slab in our DFT code, with a search for lower electronic states, 3 runs (64 to 70 atoms): 35 to 337 s each on 16 vCPUs (AMD EPYC).", "r²SCAN+rVV10 single point on a slab in our DFT code, with a search for lower electronic states, 2 runs (64 to 70 atoms): 136 to 196 s each on 16 vCPUs (AMD EPYC, Intel Xeon).", "optB88-vdW single point on a slab in our DFT code, with a search for lower electronic states, 2 runs (64 to 70 atoms): 52 to 75 s each on 16 vCPUs (AMD EPYC).", "RPBE single point on a slab in our DFT code, with a search for lower electronic states, 2 runs (64 to 70 atoms): 35 to 36 s each on 16 vCPUs (AMD EPYC).", "searches for saddles and their ends with a learned potential, and not DFT (70 atoms): 24 s on one shared H100.", "rev-vdW-DF2 force constants of an adsorbate by finite differences in our DFT code (70 atoms): 1,620 s on 16 vCPUs (Intel Xeon)."]}